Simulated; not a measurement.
{"formula": "K2SrZnBi2", "space_group": "Pmc2_1", "property": "plasma frequency and Fermi velocity", "method": {"name": "r²SCAN+rVV10", "program": "The DFT code and BoltzTraP2 26.3.1", "known_error": "In our tests on 28 metals, its plasma frequencies missed the measured ones by 13% in the median and were mostly too high, most of all in the magnets Fe and FeSn, at 1.7 and 2.6 times the measured."}, "caution": "Some of these results are doubtful; see the notes after them.", "values": {"plasma_frequency_eV": null, "rms_fermi_velocity_1e5_m_per_s": null, "resistivity_times_mean_free_path_1e-16_ohm_m2": null}, "structure": {"cell": {"a": 4.947, "b": 9.784, "c": 8.274}, "sites": [["K", "2a", 0, 0.156, 0], ["K", "2b", 0.5, 0.0794, 0.3199], ["Sr", "2a", 0, 0.4628, 0.3291], ["Zn", "2b", 0.5, 0.333, 0.6836], ["Bi", "2a", 0, 0.1966, 0.5954], ["Bi", "2b", 0.5, 0.3894, 0.049]], "relaxed_in": "r²SCAN+rVV10", "starting_structure": "a calculated one, made by putting other elements into a structure from the Materials Project or the Crystallography Open Database and relaxing it with the learned potential PET-OMat"}, "ground_state": {"method": "r²SCAN+rVV10", "program": "dft", "energy_above_hull_meV_per_atom": 8, "magnetic_order": "none"}, "notes_on_the_results": {"notes": ["BoltzTraP2 interpolated the bands from 1610 irreducible k-points. The sums over the Fermi surface are at 300 K, without spin–orbit coupling. The plasma frequency is Drude's, unscreened. All electrons are taken to have one mean free path λ, which isn't calculated. Correlations that make electrons heavier are left out. The figures below failed a check, so they are only a guide, and aren't given as values.", "The plasma frequency is 0.18 eV along a, 0.17 along c and 0.09 along b, with a root mean square of 0.15. The root-mean-square velocity is 3.69 × 10⁵ m/s. On their own k-mesh, these sums have 0.002 states per eV and atom at the Fermi level.", "The resistivity times λ is 6800 × 10⁻¹⁶ Ω m² along a, 7900 along c and 26000 along b, with a harmonic mean of 9600. A product of over 999 isn't given as a value, since it is only rough, and the k-mesh's noise can make it far too low.", "With under 0.02 states per eV and atom at the Fermi level the sums are unsure, since the k-meshes may miss or misjudge such small pockets of carriers. The valence and conduction bands overlap by next to nothing, if at all, so the number of carriers depends strongly on the temperature.", "A plasma frequency under 0.2 eV may be mostly the k-mesh's noise.", "The remaining notes are on the crystal's structure and ground state.", "The ground state's bands, in r²SCAN+rVV10, touch or overlap only slightly, and that functional can close a real gap."]}, "run_times": {"this_property": ["r²SCAN+rVV10 single point with band energies, 9 runs (12 atoms, 108 k-points): from 18 s (bands at 252 k-points) to 99 s (bands at 646 k-points) on 16 vCPUs, summing to 6.0 min.", "BoltzTraP2, band interpolation and Boltzmann transport, 5 runs (12 atoms, 4 bands): from 2 s (45 irreducible k-points) to 16 s (1,610 irreducible k-points) on 4 vCPUs (Intel Xeon), summing to 26 s.", "Together these used 99 vCPU-minutes."]}}